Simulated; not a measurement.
{"formula": "Na2Ni(SO4)2·4H2O", "space_group": "P2_1/c", "property": "surface energy and band edges", "of": {"face": "(0 1 1)", "termination": "half a plane of O, with half a plane of O at 0.28 Å, half a plane of O at 0.54 Å and Na at 0.66 Å beneath it as cut"}, "method": {"name": "r²SCAN+U (U = 2.4 eV on Ni) on a slab, with HSE06 for the band edges that are marked so", "program": "dft", "known_error": "Magnets with a gap are untested, and on ten faces of other crystals ionisation energies were on average 0.8 eV too low in r²SCAN and 0.4 eV off in HSE06, and up to 1.7 and 1.1 too low. No slab in those tests had a U."}, "notes": ["The slab was started in the crystal's magnetic order, and no other was tried at the face.", "The band edges are the crystal's own, and leave out the face's states in the gap.", "The moments are sizes, for each element's outermost atoms, however deep those lie. Each is within a sphere whose radius is about 0.4 of its atom's shortest bond, so a change in that bond at the face changes the value by that alone.", "The cut isn't flat, but goes round some atoms.", "The cut breaks 10.8 Na–O (2.35 to 2.54 Å) bonds per nm², besides 5.4 H···O (1.73 to 1.90 Å) hydrogen bonds, for the two new faces together.", "With a U, the d or f electrons at a face may have several states, and no other was sought.", "The slab is bare and stoichiometric. A learned potential (PET-OMat) chose its cut and starting positions, from which r²SCAN+U relaxed it, with its middle held. A reconstruction may have been missed.", "The remaining notes are on the crystal's structure and ground state.", "In our tests on oxides of divalent Mn or Ni, the gap in r²SCAN with a U was mostly too narrow, by up to 1.8 eV.", "r²SCAN+U can choose the wrong magnetic order, or give one to a crystal that really has none."], "caution": "Some of these results are doubtful; see the notes after them.", "structure": {"cell": {"a": 5.468, "b": 8.162, "c": 11.006, "beta": 99.78}, "sites": [["Na", "4e", 0.1215, 0.0726, 0.3637], ["Ni", "2a", 0, 0, 0], ["H", "4e", 0.2361, 0.7249, 0.0122], ["H", "4e", 0.2208, 0.6364, 0.3432], ["H", "4e", 0.2308, 0.0551, 0.8202], ["H", "4e", 0.3233, 0.6925, 0.637], ["S", "4e", 0.3771, 0.2146, 0.6365], ["O", "4e", 0.1211, 0.5354, 0.336], ["O", "4e", 0.1736, 0.7126, 0.5764], ["O", "4e", 0.2113, 0.0846, 0.5796], ["O", "4e", 0.3207, 0.1272, 0.0718], ["O", "4e", 0.3571, 0.2314, 0.7696], ["O", "4e", 0.3589, 0.6737, 0.87]], "relaxed_in": "r²SCAN+U (U = 2.4 eV on Ni)", "starting_structure": "a measured one from the Crystallography Open Database", "slab": {"atoms": 150, "thickness_A": 19.6, "surface_cell": {"a": 5.47, "b": 13.7, "gamma": 82.2}}}, "values": {"surface_energy_J_per_m2": 0.38, "ionisation_energy_eV": 7.66, "electron_affinity_eV": 2.91, "ionisation_energy_hse06_eV": 8.49, "electron_affinity_hse06_eV": 2.4, "gap_at_face_eV": 3.66, "filled_surface_states_above_valence_top_eV": 0.97, "empty_surface_states_below_conduction_bottom_eV": 0.13, "tensile_surface_stress_averaged_over_directions_N_per_m": 0.0, "outer_atoms_move_out_from_slab_middle_A": {"O": -0.24}, "moment_within_spheres_of_topmost_atoms_μB": {"Ni": 1.73}, "their_moment_within_spheres_in_the_crystal_μB": {"Ni": 1.74}}, "ground_state": {"method": "r²SCAN+U", "program": "dft", "energy_above_hull_meV_per_atom": 0, "magnetic_order": "ferromagnetic", "kind_of_order_is_decided_in_this_method": false}, "notes_on_the_results": {"notes": ["Relaxing moves H atoms by up to 1.2 Å, so the values are of a face that has rearranged, and may no longer end as it was cut.", "The remaining notes are on the crystal's structure and ground state.", "The magnetic order is undecided, since the lowest states are too close to rank with confidence."]}, "run_times": {"this_property": ["The learned potential PET-OMat, first guess at the structure, which DFT may not use (50 atoms): 8 s on 4 vCPUs (AMD EPYC).", "The learned potential PET-OMat, screening and relaxations of candidate slabs, 6 runs: from 15 s (at most 96 atoms) to 64 min (at most 200 atoms, 13 faces) on 16 vCPUs (AMD EPYC), summing to 1.7 h.", "r²SCAN+U relaxation in a fixed cell, 7 runs (6 k-points, spin-polarised, cell with vacuum): from 91 s (50 atoms, 8 steps) to 5.0 min (150 atoms, 9 steps) on 16 vCPUs (Intel Xeon), summing to 20 min.", "r²SCAN+U single point, 13 runs (spin-polarised): from 22 s (50 atoms, 36 k-points) to 2.9 min (150 atoms, 8 k-points, cell with vacuum) on 16 vCPUs (Intel Xeon), summing to 16 min.", "r²SCAN+U single point with band energies, 5 runs (spin-polarised): from 14 s (50 atoms, 18 k-points, bands at 1 k-point) to 17 min (150 atoms, 8 k-points, bands at 22 k-points, cell with vacuum) on 16 vCPUs (Intel Xeon), summing to 29 min.", "HSE06 single point with band energies (50 atoms, 18 k-points, bands at 3 k-points, spin-polarised): 1.9 min on 16 vCPUs (Intel Xeon).", "HSE06 single point, 3 runs (spin-polarised, cell with vacuum): from 3.3 min (50 atoms, 6 k-points) to 13 min (100 atoms, 6 k-points) on 16 vCPUs (Intel Xeon), summing to 21 min.", "Together these used 50 vCPU-hours.", "These runs were for 4 cuts of its faces together."]}}